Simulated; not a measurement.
{"material": "amorphous Hf₆₁Nb₃₄Si₅ oxide", "nominal_atomic_percent": {"Hf": 19.24, "Nb": 10.73, "O": 68.45, "Si": 1.58}, "how_its_cells_were_made": "The learned potential PET-MAD-S 1.6 cooled 6 melts of about 100 atoms (starting temperature 4200 to 4500 K) at 92 to 99 K/ps, with its pressure corrected to DFT's, to 45% of their starting temperature, and then to 300 K in a few ps. VASP, in r²SCAN+rVV10 without spin, then relaxed each glass's atoms and volume at 0 K. Springs kept the hot anions from pairing. So fast a quench leaves more disorder than a real glass has, and the composition may really crystallise or unmix.", "cell": "Number 5 of 6. One cell's values scatter about the glass's.", "atoms_in_the_cell": {"Hf": 19, "Nb": 12, "O": 70, "Si": 1}, "structure": {"method": "A learned potential's quench, last relaxed in r²SCAN+rVV10 by our DFT code.", "cubic_cell_side_angstrom": 10.829, "positions_angstrom": {"Hf": [[0.0, 0.51, 6.6], [4.4, 8.5, 6.6], [3.34, 1.11, 7.47], [7.33, 4.64, 10.82], [5.99, 2.28, 5.65], [8.61, 0.93, 3.78], [4.04, 10.29, 0.26], [1.85, 7.4, 1.26], [1.89, 6.62, 8.19], [4.04, 5.04, 6.15], [7.9, 0.01, 0.48], [9.71, 8.9, 3.51], [9.14, 3.78, 5.65], [2.13, 3.04, 1.49], [8.58, 2.43, 8.76], [5.89, 9.97, 3.67], [5.53, 1.97, 9.65], [1.36, 6.25, 4.9], [9.96, 2.97, 0.99]], "Nb": [[7.07, 6.14, 5.58], [9.47, 7.86, 10.1], [6.36, 7.62, 0.57], [4.69, 5.55, 2.78], [9.85, 5.47, 2.87], [5.32, 1.83, 2.09], [0.4, 10.3, 1.0], [1.76, 2.82, 5.28], [7.28, 10.67, 7.3], [0.56, 3.36, 8.74], [3.92, 5.15, 10.04], [9.93, 8.0, 6.77]], "O": [[3.82, 10.35, 6.52], [10.68, 7.75, 4.86], [0.49, 8.25, 8.79], [10.8, 7.11, 0.29], [0.93, 1.15, 1.45], [2.14, 9.42, 0.43], [2.83, 7.02, 6.22], [0.92, 2.88, 10.58], [3.35, 5.48, 4.23], [1.01, 6.44, 2.88], [5.44, 1.52, 7.53], [0.44, 4.23, 1.89], [7.92, 1.99, 6.9], [8.28, 7.66, 5.8], [7.12, 0.78, 2.31], [3.77, 2.81, 5.97], [10.32, 1.47, 8.32], [8.45, 5.25, 4.26], [0.69, 8.98, 2.37], [0.3, 6.52, 6.86], [3.69, 1.76, 1.06], [4.98, 8.61, 10.58], [8.07, 6.58, 10.7], [4.94, 3.61, 2.8], [7.78, 2.62, 4.57], [1.94, 4.59, 6.08], [0.72, 9.33, 6.64], [5.94, 6.23, 3.96], [4.05, 3.35, 9.57], [7.96, 5.03, 6.73], [8.7, 4.5, 1.67], [6.28, 2.96, 0.71], [0.99, 5.1, 9.07], [6.32, 8.52, 2.1], [9.02, 7.35, 8.34], [5.49, 6.64, 6.58], [10.66, 2.33, 5.57], [3.94, 0.59, 9.4], [7.89, 9.61, 3.76], [1.87, 1.0, 5.84], [9.06, 9.96, 7.21], [2.62, 6.66, 10.25], [1.9, 2.68, 7.74], [6.18, 5.82, 1.45], [10.04, 10.65, 4.77], [9.88, 3.8, 7.62], [5.84, 4.27, 5.66], [6.85, 3.47, 9.14], [10.78, 4.74, 4.55], [5.62, 5.82, 9.98], [2.14, 2.81, 3.5], [5.25, 1.32, 3.98], [9.02, 1.5, 10.76], [2.9, 8.53, 8.22], [1.59, 0.09, 8.32], [9.45, 10.4, 1.96], [4.56, 10.54, 2.2], [7.38, 0.66, 9.11], [3.56, 5.44, 8.13], [9.22, 7.17, 2.54], [9.19, 3.92, 10.11], [5.89, 0.52, 0.25], [3.68, 7.03, 2.01], [9.64, 2.17, 2.75], [3.3, 4.62, 1.03], [10.06, 9.79, 10.4], [4.95, 8.71, 4.75], [6.83, 0.2, 5.47], [7.77, 8.92, 10.67], [6.15, 9.28, 7.56]], "Si": [[1.51, 9.36, 8.11]]}}, "density": {"method": "The volume that VASP's r²SCAN+rVV10 gave after the learned potential's quench.", "known_error": "It was 4% from the measured density (root mean square) in 45 oxide glasses and dense films.", "g_per_cm3": 7.39}, "thermal_conductivity": {"method": "Calculated by the harmonic theory of Allen and Feldman, in r²SCAN+rVV10 without spin, by our plane-wave PAW DFT code. That relaxed the cell's atoms again at its volume, to 0.003 eV/Å, and found its force constants by perturbation theory, at 500 eV and Γ. They were interpolated to 4×4×4 wavevectors, with the long-ranged forces of the Born charges. A mode's diffusivity sums its couplings to the others by the heat flux, and we gave that sum's delta function a Gaussian's standard deviation of 1.1 meV, which is four spacings of the lower half of the modes. The modes have Bose–Einstein statistics, and the structure is frozen at every temperature. Anharmonicity, the long free paths of sound waves, any electrons' heat and a film's interfaces are left out.", "known_error": "It usually reads low, and it failed its check on films. For about 55 bulk oxide glasses at room temperature, it gave a median 0.8 of the measured value, and 0.65 to 1.1 for eight in ten. About a quarter of those were measured as diffusivities, which we multiplied by our own heat capacities. For 19 oxide and nitride films the median was 0.8 too, but that range was 0.5 to 1.6, and it predicted the changes between one laboratory's films no better than assuming none. In–Zn and In–Ga–Zn oxides read 0.45 to 0.75, and no oxide of Hf or Zr could be checked. Other temperatures are nearly unchecked, and the cold values can be much lower still, as Si₃N₄'s was at 100 K.", "at_300_k_w_per_m_k": 0.841, "along_x_y_and_z_at_300_k_w_per_m_k": [0.857, 0.812, 0.854], "by_temperature_w_per_m_k": {"100 K": 0.4, "150 K": 0.562, "200 K": 0.685, "250 K": 0.775, "300 K": 0.841, "400 K": 0.925, "500 K": 0.973, "600 K": 1.0}}, "dielectric_response": {"method": "Perturbation theory in r²SCAN+rVV10 by our DFT code, on a shifted 2×2×2 mesh, with the ions' part from the harmonic modes at Γ. One soft mode can dominate that part in a cell.", "known_error": "These weren't themselves checked against measurements. In 356 oxide cells both constants were a median 2% above those of a method in VASP, whose static constant erred by about 25% against measured oxides. That one was 1.6 to 1.8 times too high for five of nine films with much La or Zr, and only 0.4 to 0.6 of the four highest measured constants, those of Nb₂O₅, SrTa₂O₆, LaLuO₃ and a bismuth borate.", "electronic_dielectric_constant": 4.66, "static_dielectric_constant": 24.4, "mean_born_charges_e": {"Hf": 5.27, "Nb": 5.97, "O": -2.5, "Si": 3.27}}, "run_times": ["r²SCAN+rVV10 relaxation, perturbation theory with a field and Allen–Feldman sums in our DFT code (102 atoms): 798 s on 16 vCPUs (AMD EPYC)."]}